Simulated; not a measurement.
{"property": "core-level binding energies and their shifts (XPS)", "surface": "Ru(0001), with a quarter layer of O in hcp hollows (2×2)", "species": "AlCl3 (aluminium trichloride), adsorbed whole. Its Al is bonded to 1 O of the surface; 1 of its Cl is bonded to 1 Ru of the surface.", "structure_from": "r²SCAN+rVV10 in our DFT code relaxed it, after a search with a learned potential. It's the lowest structure found in which the adsorbate stays whole, and its reactions, which may lead lower, weren't searched for. In that functional it lies at -2.55 eV from the clean slab and the free adsorbate.", "series": ["Core levels after adsorption of the methylaluminium chlorides on Ru(0001), with a quarter layer of O in hcp hollows (2×2), changing the number of Cl", "Core levels after adsorption of compounds of Al on Ru(0001), with a quarter layer of O in hcp hollows (2×2), changing the ligands", "Core levels after adsorption of the compounds MCl3 on Ru(0001), with a quarter layer of O in hcp hollows (2×2), changing the central atom M", "Core levels after adsorption of AlCl3 on metals with adsorbed O, changing the metal, with its usual cover of O", "Core levels after adsorption of AlCl3 on the metals, nitrides and oxides that meet in selective deposition, changing the surface", "Core levels after adsorption of AlCl3 on Ru(0001), changing how the surface is ended"], "slab": "The slab was cut from the bulk crystal, with 4 atomic layers. The lowest 2 are held at the bulk's places. Here its cell has 64 Ru, 4 O, Al and 3 Cl in all, on 1.01 nm², which makes 0.99 of the added species per nm².", "definition": "A binding energy is the energy that takes one electron out of that atom's core shell, with the other electrons relaxed and the nuclei held, as in the main line of an X-ray photoelectron spectrum (XPS). It counts from the Fermi level. For a shift from a gas, the clean face's work function is added. A shift is this line less the other, so that a positive one is a higher binding energy. Its initial-state part is the change in the depth of the shell's Kohn–Sham level without a hole, and its final-state part is the rest, which is negative where the hole is better screened. Satellites, multiplets and vibrations are left out.", "method": "Plane-wave PAW DFT in VASP 6.6.1, in r²SCAN, RPBE and PBEsol, all on that one structure, with a cutoff of 450 eV, real-space projectors, Gaussian smearing of 0.15 eV, a shifted 3×3 mesh, and the Coulomb kernel cut off across the vacuum. The PAW files are Ru, O, Al_GW and Cl_GW. Each energy is the difference of two self-consistent total energies, with and without the hole (ΔSCF). The hole is spherical and has no spin, and the rest of the core is frozen. The runs have no spin. The electron goes to the Fermi level. Our own classical correction, for a charge and its mirror image with the calculated dipole, takes out the repulsion of the hole's periodic images. Charges are Bader's, from critic2, and count the hole's own. They're only a rough guide to a shift, since a hole makes its atom's basin swell, and the border between two atoms of one element moves easily. So a species' gain of Bader electrons overstates what the hole draws from the slab, most of all where its atom is bonded to the surface. A bond here is a distance within about 0.4 Å of the sum of two covalent radii.", "scale": "The calculation gives only differences, so each functional is made to match one measured line of each element, which no shift depends on: Al 2p3/2 at 72.7 eV from the Fermi level in aluminium (as given by Preobrajenski et al., 2021); Cl 2p3/2 at 207.39 eV in HCl gas (as given by Beach, 1985); Ru 3d5/2 at 280 eV from the Fermi level in ruthenium (as given by the X-Ray Data Booklet); O 1s at 539.9 eV in H2O gas (as given by Ozaki et al., 2016).", "known_errors": "Our lab check was on faces of metals, clean and with atoms or small molecules. r²SCAN missed 19 measured shifts of the substrate's own top atoms by 0.07 eV on average, or 20% of their mean size (RPBE by 0.06 eV and PBEsol by 0.06 eV), and by 0.1 at most, and had the right sign in 15 of the 15 of 0.2 eV or more. It missed 34 binding energies by 0.20 eV on average, or 0.05% (RPBE by 0.26 eV and PBEsol by 0.27 eV), and by 0.7 at most. In a change of those from one species or surface to another it missed by 0.29 eV, or 23% of the changes' mean size. That met our own marks. It had no case like this one, with such a species on this sort of substrate, so these values' errors may be larger. The scale of Al is set in a metallic crystal, and carries over to other materials less well. On such scales r²SCAN's binding energies of gases were off from measurements by -0.1 to +0.1 eV for Sn, -1.2 to -0.3 eV for Ti, -1.1 to -0.3 eV for Cr, +0.3 to +0.4 eV for Fe and +0.2 to +0.9 eV for Co (at most 0.3%), and no other element was tested. A distance between such a line and another element's has that error too, and shifts between like compounds should be surer. On the molecules by which we chose the PAW files, r²SCAN's shifts differed on average from those of all-electron PySCF, whose whole core relaxes, by 0.15 eV for Al (6%; 6 molecules; 0.09 eV in the final-state part alone), 0.09 eV for Cl (3%; 7 molecules; 0.03 eV in the final-state part alone), 0.34 eV for Ru (5%; 3 molecules; 0.07 eV in the final-state part alone) and 0.03 eV for O (2%; 8 molecules; 0.05 eV in the final-state part alone). In tests on Al, Cu or Ru, a line moved by 0.02 eV on average and 0.07 at most with the holes twice as far apart, at the same coverage (6 holes, in PBEsol); by 0.01 eV on average and 0.02 at most with a finer k-mesh (6 holes, in PBEsol); by 0.04 eV on average and 0.14 at most with a cutoff of 600 eV and exact projectors (6 holes, in r²SCAN). At the top of a tall species the holes' distance moved one by 0.11 eV. No thicker slab of a metal was tested. No shift of a surface species from a free molecule was checked against measurements, and such a one also has the error of the face's vacuum level. The lines are for this coverage, and include the field of the species in the other cells. In three PBEsol tests outside metals, a quarter of the coverage moved a line by 0.14 to 0.37 eV, or 14 to 27% of the species' change to the vacuum level. A line also depends on its structure: bonds 0.02 Å shorter moved one molecule's Hf 4f by 0.22 eV.", "substrate": {"about": "Its own lines are of a hole in a supercell of 96 atoms of the bulk crystal, at the slab's calculated lattice. The scales' crystals have lattices of their own, so even a pure metal's line can differ a little from the one that sets its scale.", "binding_energy_eV": {"Ru 3d5/2": {"r²SCAN": 279.99, "RPBE": 280.0, "PBEsol": 279.99}}, "clean_face's_work_function_eV": {"r²SCAN": 5.21, "RPBE": 5.02, "PBEsol": 5.3}, "work_function_with_the_species_in_r²SCAN_eV": 5.91}, "lines": [{"line": "Al 2p3/2", "atom": "Al1", "which_is": "Al in AlCl3, bonded to 3 Cl, and to O of the surface", "atoms_like_it_with_itself": 1, "bond_lengths_ang": {"Cl": [2.09, 2.11, 2.25], "surface O": [1.79]}, "height_over_the_clean_face's_outermost_heavy_atom_ang": 1.8, "binding_energy_eV": {"r²SCAN": 74.42, "RPBE": 74.34, "PBEsol": 74.17}, "shifts": [{"from": "free AlCl3's Al bonded to 3 Cl", "eV": {"r²SCAN": -3.01, "RPBE": -3.03, "PBEsol": -2.94}, "initial-state_part_in_r²SCAN_eV": -0.96, "final-state_part_in_r²SCAN_eV": -2.05}], "in_r²SCAN": {"bader_charge_without_and_with_the_hole_e": [2.4, 2.6], "species'_gain_of_bader_electrons_with_the_hole": 0.42, "correction_for_the_hole's_images_already_included_eV": -0.1}}, {"line": "Cl 2p3/2", "atom": "Cl2", "which_is": "Cl in AlCl3, bonded to Al, and to Ru of the surface", "atoms_like_it_with_itself": 1, "bond_lengths_ang": {"Al": [2.25], "surface Ru": [2.49]}, "height_over_the_clean_face's_outermost_heavy_atom_ang": 1.3, "binding_energy_eV": {"r²SCAN": 198.78, "RPBE": 198.82, "PBEsol": 198.8}, "shifts": [{"from": "free AlCl3's Cl bonded to Al", "eV": {"r²SCAN": -2.44, "RPBE": -2.5, "PBEsol": -2.34}, "initial-state_part_in_r²SCAN_eV": 0.31, "final-state_part_in_r²SCAN_eV": -2.75}], "in_r²SCAN": {"bader_charge_without_and_with_the_hole_e": [-0.69, -0.06], "species'_gain_of_bader_electrons_with_the_hole": 0.36, "correction_for_the_hole's_images_already_included_eV": -0.05}}, {"line": "Cl 2p3/2", "atom": "Cl3", "which_is": "Cl in AlCl3, bonded to Al", "atoms_like_it_with_itself": 2, "bond_lengths_ang": {"Al": [2.09]}, "height_over_the_clean_face's_outermost_heavy_atom_ang": 2.9, "binding_energy_eV": {"r²SCAN": 198.69, "RPBE": 198.76, "PBEsol": 198.66}, "shifts": [{"from": "free AlCl3's Cl bonded to Al", "eV": {"r²SCAN": -2.53, "RPBE": -2.56, "PBEsol": -2.48}, "initial-state_part_in_r²SCAN_eV": -0.95, "final-state_part_in_r²SCAN_eV": -1.58}], "in_r²SCAN": {"bader_charge_without_and_with_the_hole_e": [-0.8, 0.0], "species'_gain_of_bader_electrons_with_the_hole": 0.26, "range_of_the_like_atoms'_initial-state_shifts_from_this_one_eV": [0.0, 0.12], "correction_for_the_hole's_images_already_included_eV": -0.28}}, {"line": "Ru 3d5/2", "atom": "Ru4", "which_is": "surface Ru bonded to 9 Ru, and to Cl of the species", "atoms_like_it_with_itself": 1, "bond_lengths_ang": {"Ru": "2.58 to 2.73", "species Cl": [2.49]}, "height_over_the_clean_face's_outermost_heavy_atom_ang": -1.2, "binding_energy_eV": {"r²SCAN": 279.66, "RPBE": 279.69, "PBEsol": 279.71}, "shifts": [{"from": "the substrate's own line", "eV": {"r²SCAN": -0.34, "RPBE": -0.31, "PBEsol": -0.28}, "initial-state_part_in_r²SCAN_eV": -0.31, "final-state_part_in_r²SCAN_eV": -0.03}], "in_r²SCAN": {"bader_charge_without_and_with_the_hole_e": [0.1, -0.19], "correction_for_the_hole's_images_already_included_eV": 0.0}}, {"line": "O 1s", "atom": "O5", "which_is": "surface O bonded to 3 Ru, and to Al of the species", "atoms_like_it_with_itself": 1, "bond_lengths_ang": {"Ru": [2.09, 2.1, 2.11], "species Al": [1.79]}, "height_over_the_clean_face's_outermost_heavy_atom_ang": 0.1, "binding_energy_eV": {"r²SCAN": 530.77, "RPBE": 530.81, "PBEsol": 531.04}, "in_r²SCAN": {"bader_charge_without_and_with_the_hole_e": [-1.22, -0.83], "correction_for_the_hole's_images_already_included_eV": -0.01}}], "agreement_of_the_functionals": {"shifts_whose_sign_they_agree_on": 4, "shifts_whose_sign_they_disagree_on": 0, "their_mean_span": "0.10 eV, or 5% of the shifts' mean size"}, "clean_face's_top_atoms'_binding_energies_in_r²SCAN_eV": ["O bonded to 3 Ru, 0.0 Å deep: 530.12", "Ru bonded to O and 9 Ru, 1.1 Å deep: 280.10", "Ru bonded to 9 Ru, 1.2 Å deep: 279.49", "Ru bonded to 12 Ru, 3.2 Å deep: 280.20"], "structure": {"about": "In Å, with z along the outward normal. The atoms with lines are numbered, and the rest of the species and the slab's nearest atoms follow.", "cell_ang": [[10.788, 0.0, 0.0], [-5.394, 9.343, 0.0], [0.0, 0.0, 21.0]], "atoms": ["Al1 0.00 0.00 0.00", "Cl2 1.96 0.98 -0.48", "Cl3 0.35 -1.72 1.14", "Ru4 2.09 1.05 -2.96", "O5 -0.53 -0.48 -1.64", "Cl -1.37 1.47 0.63", "Ru 0.85 -1.34 -2.94", "Ru -0.60 1.16 -2.95", "Ru -2.00 -1.31 -2.91", "Ru 2.12 -0.52 -5.01", "Ru 0.75 1.86 -5.01", "Ru 3.48 1.85 -4.99", "Ru 3.39 -1.33 -2.92", "Ru 0.68 3.36 -2.92", "Ru 4.82 1.15 -2.91", "Ru 3.55 3.36 -2.91", "O 2.11 4.18 -1.80", "O 4.82 -0.51 -1.80", "Ru -0.58 -3.60 -3.01", "Ru -0.58 -0.50 -5.05", "Ru -3.27 1.06 -3.00"]}, "run_times": ["the ground state of a slab in VASP, in PBEsol and then RPBE and then r²SCAN (72 atoms): 1,434 s on 16 vCPUs (AMD EPYC).", "a core hole of a slab in VASP, in PBEsol and then RPBE and then r²SCAN, 5 runs (72 atoms): 1,325 to 1,727 s each on 16 vCPUs (AMD EPYC, Intel Xeon)."]}